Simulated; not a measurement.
{"material": "amorphous Ta₇₈Si₂₂ oxide", "nominal_atomic_percent": {"O": 70.5, "Si": 6.49, "Ta": 23.01}, "how_its_cells_were_made": "The learned potential PET-MAD-S 1.6 cooled 6 melts of about 100 atoms (starting temperature 4100 to 4500 K) at 90 to 98 K/ps, with its pressure corrected to DFT's, to 45% of their starting temperature, and then to 300 K in a few ps. VASP, in r²SCAN+rVV10 without spin, then relaxed each glass's atoms and volume at 0 K. Springs kept the hot anions from pairing. So fast a quench leaves more disorder than a real glass has, and the composition may really crystallise or unmix.", "cell": "Number 3 of 6. One cell's values scatter about the glass's.", "atoms_in_the_cell": {"O": 72, "Si": 6, "Ta": 24}, "structure": {"method": "A learned potential's quench, last relaxed in r²SCAN+rVV10 by our DFT code.", "cubic_cell_side_angstrom": 11.233, "positions_angstrom": {"O": [[1.82, 0.9, 7.95], [5.43, 1.61, 3.75], [4.34, 6.52, 9.25], [7.86, 10.73, 8.49], [9.53, 9.48, 3.78], [7.89, 1.05, 2.2], [0.86, 9.06, 3.25], [3.37, 8.85, 4.28], [8.08, 7.81, 10.88], [9.04, 4.48, 8.85], [4.89, 1.3, 8.51], [9.09, 7.31, 5.36], [6.74, 6.04, 1.5], [2.83, 10.68, 2.13], [8.81, 5.45, 11.15], [6.82, 9.98, 0.29], [7.56, 3.85, 4.37], [8.91, 0.95, 10.87], [0.19, 4.95, 0.69], [8.51, 1.09, 4.8], [6.31, 8.69, 8.95], [6.35, 0.97, 6.37], [0.36, 4.14, 7.19], [1.72, 3.89, 2.49], [9.47, 3.1, 0.92], [2.51, 6.34, 4.97], [7.05, 6.66, 6.84], [0.12, 7.17, 9.87], [7.26, 3.51, 10.47], [9.08, 4.98, 6.33], [2.16, 6.65, 2.31], [2.35, 5.87, 10.86], [11.11, 0.32, 3.54], [10.83, 2.25, 8.88], [9.61, 9.7, 10.24], [1.73, 8.51, 0.69], [0.07, 5.39, 4.75], [7.83, 8.34, 2.25], [2.58, 9.25, 8.1], [1.58, 9.99, 5.95], [4.33, 10.69, 6.47], [0.58, 11.01, 9.76], [6.84, 5.88, 9.3], [4.47, 8.4, 1.79], [8.87, 5.58, 2.92], [5.37, 11.03, 1.99], [2.41, 3.91, 5.1], [2.82, 1.65, 3.8], [10.45, 7.3, 1.34], [1.96, 3.47, 9.59], [4.05, 2.19, 1.1], [9.39, 7.07, 8.02], [1.09, 1.71, 5.63], [4.53, 7.79, 6.83], [10.44, 3.2, 3.25], [3.8, 2.01, 6.23], [10.21, 0.1, 6.53], [3.0, 1.01, 10.37], [6.2, 1.27, 11.07], [2.87, 5.1, 7.62], [10.94, 9.12, 8.07], [4.59, 3.79, 10.01], [4.61, 5.01, 3.24], [8.54, 1.99, 7.47], [6.3, 9.46, 3.88], [0.45, 1.75, 0.31], [6.91, 3.32, 2.08], [6.81, 6.78, 4.14], [10.02, 2.99, 5.62], [0.71, 6.88, 7.27], [10.59, 10.3, 1.46], [7.88, 9.73, 5.88]], "Si": [[8.64, 6.51, 6.69], [4.82, 0.97, 6.93], [10.91, 7.54, 8.34], [10.83, 10.03, 3.03], [2.54, 2.3, 5.24], [7.91, 4.88, 9.93]], "Ta": [[7.79, 2.26, 0.6], [8.62, 6.79, 1.19], [10.43, 11.14, 11.06], [9.7, 4.6, 4.39], [1.47, 5.4, 6.36], [7.97, 8.55, 4.36], [1.35, 1.72, 9.6], [6.56, 5.24, 3.14], [4.65, 1.92, 10.33], [2.72, 5.22, 3.43], [9.86, 3.32, 7.66], [8.07, 0.21, 6.8], [0.06, 3.32, 1.47], [10.57, 1.22, 5.1], [0.85, 6.87, 0.37], [3.99, 1.0, 2.47], [5.77, 7.12, 8.19], [3.38, 9.15, 6.14], [6.05, 9.32, 2.01], [3.22, 5.0, 9.49], [1.14, 10.32, 7.75], [7.71, 9.45, 10.05], [2.59, 8.83, 2.45], [7.22, 2.03, 3.65]]}}, "density": {"method": "The volume that VASP's r²SCAN+rVV10 gave after the learned potential's quench.", "known_error": "It was 4% from the measured density (root mean square) in 45 oxide glasses and dense films.", "g_per_cm3": 6.63}, "thermal_conductivity": {"method": "Calculated by the harmonic theory of Allen and Feldman, in r²SCAN+rVV10 without spin, by our plane-wave PAW DFT code. That relaxed the cell's atoms again at its volume, to 0.003 eV/Å, and found its force constants by perturbation theory, at 500 eV and Γ. They were interpolated to 4×4×4 wavevectors, with the long-ranged forces of the Born charges. A mode's diffusivity sums its couplings to the others by the heat flux, and we gave that sum's delta function a Gaussian's standard deviation of 1.1 meV, which is four spacings of the lower half of the modes. The modes have Bose–Einstein statistics, and the structure is frozen at every temperature. Anharmonicity, the long free paths of sound waves, any electrons' heat and a film's interfaces are left out.", "known_error": "It usually reads low, and it failed its check on films. For about 55 bulk oxide glasses at room temperature, it gave a median 0.8 of the measured value, and 0.65 to 1.1 for eight in ten. About a quarter of those were measured as diffusivities, which we multiplied by our own heat capacities. For 19 oxide and nitride films the median was 0.8 too, but that range was 0.5 to 1.6, and it predicted the changes between one laboratory's films no better than assuming none. In–Zn and In–Ga–Zn oxides read 0.45 to 0.75, and no oxide of Hf or Zr could be checked. Other temperatures are nearly unchecked, and the cold values can be much lower still, as Si₃N₄'s was at 100 K.", "at_300_k_w_per_m_k": 0.666, "along_x_y_and_z_at_300_k_w_per_m_k": [0.676, 0.621, 0.7], "by_temperature_w_per_m_k": {"100 K": 0.358, "150 K": 0.474, "200 K": 0.557, "250 K": 0.618, "300 K": 0.666, "400 K": 0.73, "500 K": 0.77, "600 K": 0.796}}, "dielectric_response": {"method": "Perturbation theory in r²SCAN+rVV10 by our DFT code, on a shifted 2×2×2 mesh, with the ions' part from the harmonic modes at Γ. One soft mode can dominate that part in a cell.", "known_error": "These weren't themselves checked against measurements. In 356 oxide cells both constants were a median 2% above those of a method in VASP, whose static constant erred by about 25% against measured oxides. That one was 1.6 to 1.8 times too high for five of nine films with much La or Zr, and only 0.4 to 0.6 of the four highest measured constants, those of Nb₂O₅, SrTa₂O₆, LaLuO₃ and a bismuth borate.", "electronic_dielectric_constant": 3.91, "static_dielectric_constant": 17.1, "mean_born_charges_e": {"O": -2.38, "Si": 4.16, "Ta": 6.09}}, "run_times": ["r²SCAN+rVV10 relaxation, perturbation theory with a field and Allen–Feldman sums in our DFT code (102 atoms): 590 s on 16 vCPUs (AMD EPYC)."]}